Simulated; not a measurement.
{"formula": "KCl", "space_group": "Fm-3m", "property": "the optical frequencies, with the atoms that move in each", "method": {"name": "lattice dynamics at Γ, starting from the crystal as relaxed in SCAN", "program": "VASP 6.6.1", "run_in": "SCAN", "as_run": ["VASP calculated the vibrations at Γ from displacements in SCAN, for the relaxed crystal."], "in_general": "The harmonic frequencies at the zone centre of the primitive cell are calculated in the ground state's own method and magnetic order, for a metal or an insulator. They leave out the longitudinal shift, anharmonicity and the rest of the zone, so they can't show that a crystal is stable. Against 15 or more crystals' measurements, r²SCAN's and HSE06's highest frequency was typically 2 or 3% off, more if soft. Our DFT code gives the force constants, or VASP the forces on displaced atoms, from which our own scripts take them. The scripts impose the crystal's symmetry and the acoustic sum rule, and find the modes."}, "notes": ["VASP calculated the vibrations at Γ from displacements in SCAN, for the relaxed crystal."], "structure": {"cell": {"a": 6.246}, "sites": [["K", "4a", 0, 0, 0], ["Cl", "4b", 0.5, 0.5, 0.5]], "relaxed_in": "SCAN", "starting_structure": "a measured one from the Crystallography Open Database"}, "values": {"lowest_optical_vibration_at_Γ_in_cm⁻¹": 151, "highest_vibration_at_Γ_without_the_longitudinal_shift_in_cm⁻¹": 151}, "notes_on_the_results": {"notes": ["Optical vibrations at Γ in cm⁻¹: 151 (×3). Its kinetic energy is 52% Cl and 48% K. In a polar crystal these are the transverse frequencies.", "Each element's frequency in cm⁻¹, if one of its atoms moved in every primitive cell, all in step, with the other atoms held, as a root mean square over sites and directions: K 104 and Cl 109. The root mean square of all the frequencies at Γ, with the three acoustic ones as zero, is 107 cm⁻¹."]}, "run_times": {"this_calculation": ["VASP, SCAN forces in one displaced cell for Γ phonons, 4 runs (2 atoms, 5×5×5 k-mesh): 17 to 37 s each on 16 vCPUs, summing to 1.8 min."]}}